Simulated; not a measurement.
{"formula": "InAlO3", "space_group": "P6_3/mmc", "property": "point defect", "of": {"defect": "Tb on In's site"}, "method": {"name": "HSE06 supercell at one k-point, with the atoms held where r²SCAN left them after a search in PBEsol, and corrected for its size, with the 4f electrons of Tb held in the core, as many as Tb³⁺ has", "program": "VASP 6.6.1, with our DFT code for the band gap and the permittivities, and pydefect 0.10.1 for the correction", "known_error": "This sort of defect wasn't checked systematically, but donors' levels deeper than 0.1 eV were 0.3 eV from measured ones on average, and anion vacancies' 0.5 eV; any level at which the 4f shell of Tb gains or loses an electron is missing, and so is any charge that needs one."}, "notes": ["Charges from +2 to −2 were calculated, in a supercell of 90 atoms whose images lie 9.8 Å apart. There, at one mean-value k-point, away from Γ, VASP relaxed 16 defect structures with PBEsol, and then, with r²SCAN, the best at each charge that the defect held. A relaxation stops, often at its first step in the second functional, once it is predicted to gain under 4 meV more in the first or 8 meV in the second, and that gain is counted. One that runs out of steps may have up to 50 meV left. The size correction (after Kumagai and Oba) uses a static permittivity of 8.9 to 11.7 by axis.", "An electron that might trap itself beside it wasn't sought.", "The remaining notes are on the crystal's structure and ground state.", "The gap in r²SCAN is typically 20 to 30% too narrow, by our tests."], "caution": "Some of these results are doubtful; see the notes after them.", "structure": {"cell": {"a": 3.251, "c": 11.871}, "sites": [["In", "2a", 0, 0, 0], ["Al", "2c", "1/3", "2/3", 0.25], ["O", "2b", 0, 0, 0.25], ["O", "4f", "1/3", "2/3", 0.0917]], "relaxed_in": "r²SCAN", "starting_structure": "a calculated one from the Materials Project"}, "values": {"stable_charges": null, "transition_levels": null}, "ground_state": {"method": "r²SCAN", "program": "our DFT code", "energy_above_hull_meV_per_atom": 32, "magnetic_order": "none"}, "notes_on_the_results": {"notes": ["VASP then ran HSE06 on two of the defect's structures and on the perfect cell, with the atoms held. Those are the states that were stable in r²SCAN or might become so, and the hybrid hasn't tested any other charge. The valence-band top is the perfect cell's highest level, moved by r²SCAN's step from its k-point to the true top, and the gap of 4.1 eV is HSE06's by our DFT code.", "Its levels in HSE06 aren't settled, since the study in r²SCAN, with self-interaction taken out, traps a hole on it, and the hybrid binds it less than that study does, and by under 0.6 eV if at all, on a structure from that study.", "Counting from the valence-band top, the study from r²SCAN's energies, in the same gap, has (+1/0) at 0.78 eV. That study's energy at a charge of +1 isn't plain r²SCAN's, whose self-interaction tends to spread a carrier. The trapped hole's energy is taken from its orbital, as calculated in the same structure without that carrier. Not all of that study's levels are settled.", "These further numbers aren't settled. By HSE06's own states, at +1 and 0, (+1/0) lies 0.28 eV above the valence-band top.", "The remaining notes are on the crystal's structure and ground state.", "An estimate puts this formula's other structure higher. It rests on a stored DFT result in our DFT code's r²SCAN+rVV10, shifted by a fit to the scale of our DFT code's r²SCAN. Only the shift depends on a structure that a learned potential relaxed."]}, "run_times": {"this_property": ["Our DFT code, r²SCAN single point (10 atoms, 98 k-points): 3 s on 4 vCPUs (AMD EPYC 9R45).", "Our DFT code, HSE06 single point with band energies (10 atoms, 72 k-points, bands at 1 k-point): 7 s on 16 vCPUs (AMD EPYC).", "Our DFT code, r²SCAN single point with band energies (10 atoms, 243 k-points, bands at 4 k-points): 6 s on 4 vCPUs (AMD EPYC 7R13).", "Our DFT code, r²SCAN DFPT Γ-point phonons, permittivity and Born charges with their ground state (10 atoms, 98 k-points, further k-points of its own for the field's response): 20 s on 4 vCPUs (AMD EPYC 9R45).", "pydefect, finite-size charge corrections, 21 runs: 2 to 7 s each on 4 vCPUs, summing to 63 s.", "Its runs, timed or not, include those on the perfect crystal, and the semilocal search for the defect's structures."]}}